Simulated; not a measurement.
{"material": "amorphous Ga₀.₆Al₀.₄O₁.₅ on monolayer MoTe₂", "family": "amorphous insulators on monolayer channels", "design": {"channel": "MoTe2", "host": "Ga", "guest": "Al", "share": 0.4, "nitrogen": 0}, "what": "band alignment of amorphous Ga₀.₆Al₀.₄O₁.₅ and monolayer MoTe₂, as the mean of 16 stacks", "method": "A stack is periodic, with one perfect trigonal prismatic sheet of 12 formula units between the two faces of a film of the insulator. The film was melted and quenched alone by the learned potential PET-MAD, with every mass set to 25 u, and four hydrogens on each face, which extra anions balance (two H₂O in an oxide). Restraints kept it within 21 Å, the anions apart, and each hydrogen on an anion near its face. That potential, with D3's dispersion, laid the sheet on the film and set the stack's height. Then r²SCAN+rVV10 relaxed its atoms for up to about eight steps at Γ, and r²SCAN at one other k-point lined up the sheet and the film's middle by the potentials at their atoms. The insulator's edges are medians over 6 cells of the glass alone, which PET-MAD quenched and r²SCAN relaxed. They are from PBE0 with 1/ε∞ of exact exchange, in one snapshot of PET-MAD's zero-point and 300 K vibrations. The sheet is cut from the 2H crystal, as r²SCAN+rVV10 relaxes that. Its edges are the free sheet's in HSE06, each moved as spin–orbit coupling moves r²SCAN's. The code is our DFT code, but for the crystal, the spin–orbit shifts and the glass's ε∞, which are VASP's. The optical permittivity is from r²SCAN in VASP.", "check_against_measurements": {"summary": "This method failed its check, against 20 barriers for holes by photoemission on MoS₂ and WS₂ of one or more layers. A change of insulator was 1.31 eV off (root mean square), where 0.5 was allowed and predicting no change gives 1.28. The values were 1.0 eV off, and the worst, one each of TiO₂ and ZnO, 2.5 eV. Three changes of channel on silica were 0.95 eV off, against 0.57. Six conduction edges by internal photoemission were from 0.4 eV too low to 1.4 eV too high. These figures are from before hydrogen was tethered to the anions in the melt. The channel's gap, which the barrier for electrons subtracts, is unchecked, as are the density, the permittivity and the bonds.", "properties": {}}, "caveats": ["The barriers rest on the dipoles of the film's faces, which the potential and the assumed amount of hydrogen set, and the standard errors leave that out. The potential feels no long-range field, and nothing keeps a film unpolarised. So a stack's barriers are for the film's middle, between faces whose own can differ by 2 eV. An insulator that is grown on a sheet may meet it quite differently, and its screening of the sheet's gap isn't included.", "A stack has a gap if r²SCAN gives it over 0.3 eV at its one k-point. The others are averaged in, and the mean is unsound if they are the majority.", "By our own rule, a cell is partly crystallised if its cations' strongest Bragg peak is over half a perfect crystal's. Glassy ones have 0.15 to 0.4 of it, and some lie between.", "The hybrid's gaps of these glasses can miss those of real films by about 2 eV either way. Silica's is 9.9 eV against a measured 8.9 (Afanas'ev and Stesmans, 2000).", "The quick quench leaves defects in some films, such as molecules of water, or silicon with under four anions."], "percent_of_stacks_with_a_gap": 100.0, "channel_gap_ev": 1.373, "values": {"electron_barrier_ev": 0.265, "hole_barrier_ev": 3.745, "insulator_gap_ev": 5.384, "density_g_cm3": 4.226, "optical_permittivity": 3.096}, "standard_errors_of_sampling": {"electron_barrier_ev": 0.079, "hole_barrier_ev": 0.105, "insulator_gap_ev": 0.097, "density_g_cm3": 0.053, "optical_permittivity": 0.029}, "standard_deviation_between_stacks_ev": 0.284, "with_the_glass_edges_from": {"r2scan": {"electron_barrier_ev": -0.516, "hole_barrier_ev": 2.181}, "hse06": {"electron_barrier_ev": -0.188, "hole_barrier_ev": 2.996}, "dielectric_dependent_pbe0_at_rest": {"electron_barrier_ev": 0.406, "hole_barrier_ev": 3.895}}, "partly_crystallised_but_counted_with_the_rest": {"stacks": "0 of 16", "cells_of_the_glass": "0 of 6"}, "estimate_for_four_sheets": {"how": "No such stack was calculated. Four free sheets' edges are placed by the potentials at their outermost sheet's atoms, in the monolayer's line-up. They are from a 6×6 k-mesh, which can widen the gap by about 0.1 eV.", "electron_barrier_ev": 0.285, "hole_barrier_ev": 3.738, "channel_gap_ev": 1.36}, "definitions": "The barrier for holes is the channel's valence edge less the insulator's, and that for electrons is the insulator's conduction edge less the channel's. By our own rule, the glass's valence edge passes over one filled level for every 20 anions, which in oxides usually puts it 0.2 to 0.7 eV under the highest, and with nitrogen can put it further. Its conduction edge passes over up to as many empty levels that are spread over fewer than ten atoms.", "run_times": ["r²SCAN and HSE06 on the channel in our DFT code, 2 runs (3 to 12 atoms): 17 to 235 s each on 16 vCPUs (AMD EPYC, Intel Xeon).", "melt, quench and vibrations of the glass with PET-MAD, 6 runs (125 atoms): 1,431 to 3,516 s each on 4 vCPUs (AMD EPYC, Intel Xeon).", "r²SCAN relaxation of the glass in our DFT code, 6 runs (125 atoms): 185 to 654 s each on 16 vCPUs (AMD EPYC, Intel Xeon).", "levels of the glass in our DFT code, once with HSE06 and twice with dielectric-dependent PBE0, 6 runs (125 atoms): 289 to 630 s each on 16 vCPUs (AMD EPYC, Intel Xeon).", "melt and quench of the film with PET-MAD, 16 runs (182 atoms): 1,512 to 4,133 s each on 4 vCPUs (AMD EPYC, Intel Xeon).", "relaxation of the sheet on the film with PET-MAD and D3, 16 runs (218 atoms): 268 to 1,009 s each on 4 vCPUs (AMD EPYC, Intel Xeon).", "r²SCAN+rVV10 relaxation of the stack in our DFT code, 16 runs (218 atoms): 98 to 189 s each on 16 vCPUs (AMD EPYC, Intel Xeon)."]}